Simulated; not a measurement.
{"formula": "GeSi3O8", "space_group": "P3_221", "property": "vacancy", "of": {"defect": "Si vacancy", "charge": 0}, "method": {"name": "r²SCAN supercell, relaxed in a fixed cell", "program": "dft", "known_error": "In 25 pure metals the vacancy's energy was 0.3 eV from the measured one on average and up to 1.1 eV off, and five vacancies other than O's in compounds with a gap were 0.2 to 1.1 eV too low; no alloy or metallic compound was checked, and of magnetic compounds only two oxides, whose O vacancies were 0.3 and 0.9 eV too high."}, "notes": ["Only the neutral defect was calculated, though in a crystal with a gap a charged one may cost less.", "An element's sites are numbered in the order in which the structure lists them.", "The remaining notes are on the crystal's structure and ground state.", "The gap in r²SCAN is typically 20 to 30% too narrow, by our tests."], "structure": {"cell": {"a": 9.877, "c": 5.465}, "sites": [["Ge", "3a", 0.2359, 0, "2/3"], ["Si", "3a", 0.7296, 0, "2/3"], ["Si", "6c", 0.232, 0.5026, 0.6811], ["O", "6c", 0.0582, 0.8527, 0.5585], ["O", "6c", 0.0658, 0.3701, 0.5717], ["O", "6c", 0.1408, 0.7072, 0.2306], ["O", "6c", 0.2095, 0.6407, 0.7957]], "relaxed_in": "r²SCAN", "starting_structure": "an ordered model of a disordered alloy, made by putting other elements into a structure from the Materials Project or the Crystallography Open Database and relaxing it with the learned potential PET-OMat"}, "values": {"formation_energy_with_its_atom_put_in_its_element_eV": null, "element_as": null, "change_of_net_moment_muB": null}, "ground_state": {"method": "r²SCAN", "program": "dft", "energy_above_hull_meV_per_atom": 22, "magnetic_order": "none"}, "notes_on_the_results": {"notes": ["Its energy isn't settled. Of the 62 atoms over 5.0 Å away, it moves 3 by more than the 0.5 Å that is allowed. The largest such move is O's 0.70 Å, so the supercell may be too small for it, or the crystal unstable. In a supercell of 108 atoms that repeats every 11.3 Å, the calculation gave 14.10 eV for the vacancy on Si1, against Si (space group Fd-3m). A lone vacancy's energy in this crystal may be very different, so nothing here counts as a value. A learned potential (PET-OMat) gave DFT its first guess. Six further starting structures for DFT, on one of the sites, had a new bond or two between the vacancy's anions. One of those gave the lowest form. Such a starting structure might lower another site too."]}, "run_times": {"this_property": ["The learned potential PET-OMat, relaxations of a supercell with a vacancy (107 atoms, 2 defect positions): 5.8 min on 16 vCPUs (AMD EPYC).", "r²SCAN relaxation in a fixed cell, 10 runs (2×2×2 k-mesh): from 65 s (107 atoms, 10 steps) to 3.6 min (107 atoms, spin-polarised, 13 steps) on 16 vCPUs (AMD EPYC), summing to 20 min.", "r²SCAN single point, 21 runs: from 13 s (36 atoms, 81 k-points) to 2.5 min (107 atoms, 2×2×2 k-mesh, spin-polarised) on 16 vCPUs (AMD EPYC), summing to 25 min.", "r²SCAN single point (36 atoms, 24 k-points): 21 s on 4 vCPUs (AMD EPYC).", "Together these used 14 vCPU-hours.", "Its runs, timed or not, include those on the perfect crystal, but not any shared ones behind its element's energy."]}}